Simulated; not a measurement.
{"formula": "LuSi", "space_group": "Cmcm", "property": "relaxed structure and ground state", "method": {"name": "revPBE+D3", "program": "dft", "in_general": "The crystal is relaxed with density functional theory in a plane-wave PAW code, using revPBE+D3, with spin. That is revPBE, a GGA functional, with the D3(BJ) correction for dispersion forces. DFT starts from a learned potential's guess (PET-MAD or PET-OMat) where that lies near the starting structure, and from the starting structure too where the guess goes far. A few collinear magnetic orders are tried wherever a moment survives, and the relaxation keeps the starting symmetry unless such an order lowers it. All this is at 0 K, for perfectly ordered crystals, without zero-point energy, spin–orbit coupling or a Hubbard U."}, "values": {"volume_Å3_per_atom": 19.09, "density_g_per_cm3": 8.83, "formation_energy_eV_per_atom": -0.908, "band_gap_eV": 0.0, "magnetic_order": "none"}, "structure": {"cell": {"a": 4.083, "b": 10.116, "c": 3.698}, "sites": [["Lu", "4c", 0, 0.1414, 0.25], ["Si", "4c", 0, 0.421, 0.25]], "relaxed_in": "revPBE+D3", "starting_structure": "a calculated one from the Materials Project", "before_relaxation": {"space_group": "Cmcm", "cell": {"a": 4.155, "b": 10.261, "c": 3.744}, "sites": [["Lu", "4c", 0, 0.1407, 0.25], ["Si", "4c", 0, 0.4216, 0.25]]}}, "notes_on_the_results": {"notes": ["Relaxed LuSi: space group Cmcm, 4 atoms in the primitive cell, 19.09 Å³ per atom, 8.83 g/cm³", "Neighbours: Lu has 7 Si (5 at 2.83 and 2 at 3.02 Å) and 6 Lu (2 at 3.41 and 4 at 3.52 Å). Si has 2 Si at 2.44 Å (98° apart) and 7 Lu (5 at 2.83 and 2 at 3.02 Å).", "Formation energy: −0.908 eV per atom, from hcp Lu (space group P6_3/mmc) and Si (space group Fd-3m).", "Magnetism: no moments. No lower state came from starting with parallel spins.", "Band gap (revPBE+D3): none, so it is a metal. The density of states at the Fermi level, averaged over about 0.1 eV, is 0.45 per eV per atom."]}, "run_times": {"this_calculation": ["revPBE+D3 single point, 4 runs (4 atoms): from 3 s (120 k-points, spin-polarised) to 8 s (400 k-points, spin-polarised, light settings) on 4 vCPUs, summing to 18 s.", "revPBE+D3 relaxation (4 atoms, 480 k-points, 6 steps): 6 s on 4 vCPUs (AMD EPYC).", "revPBE+D3 relaxation (4 atoms, 2,800 k-points, 4 steps): 8 s on 16 vCPUs (AMD EPYC).", "revPBE+D3 single point with band energies (4 atoms, 576 k-points, bands at 462 k-points): 10 s on 4 vCPUs (AMD EPYC).", "s-dftd3, D3 dispersion energies at several volumes (4 atoms): 1 s on 4 vCPUs (AMD EPYC).", "Together these used 4.5 vCPU-minutes."]}}